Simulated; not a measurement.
{"formula": "OsBe4Si", "space_group": "F-43m", "property": "Mössbauer parameters", "of": {"nucleus": "189Os"}, "method": {"name": "r²SCAN", "program": "dft", "known_error": "In our tests its isomer shifts missed 5 measured ones by 0.18 mm/s on average, of a range of 5.3."}, "notes": ["The parameters are for atoms at rest. They are calculated with harder PAW data than usual. Velocities are for the γ ray of 36.2 keV.", "The isomer shift is against a source of ¹⁸⁹Ir, from the density at the nucleus by a straight line that is fitted to the measured shifts of 5 sites. So few sites, none of them in an alloy, make the known error itself unsure, and three of them are complex ions, which we calculated in salts of our own choice.", "The values leave out spin–orbit coupling."], "caution": "The crystal's structure or ground state is in some doubt; see the notes after the results.", "structure": {"cell": {"a": 6}, "sites": [["Os", "4a", 0, 0, 0], ["Be", "16e", 0.6249, 0.6249, 0.6249], ["Si", "4c", 0.25, 0.25, 0.25]], "relaxed_in": "r²SCAN", "starting_structure": "a calculated one from the Alexandria database"}, "values": {"sites": {"Os": {"isomer_shift_mm_per_s": 0.28, "quadrupole_coupling_mm_per_s": 0}}}, "ground_state": {"method": "r²SCAN", "program": "dft", "energy_above_hull_meV_per_atom": 0, "magnetic_order": "none"}, "notes_on_the_results": {"notes": ["By Löwdin's projections, Os's d orbitals hold 7.08 electrons. These counts move charge from anions to cations, so they compare only between sites with like neighbours, and to about 0.03 electron.", "The remaining notes are on the crystal's structure and ground state.", "The ground state's bands, in r²SCAN, touch or overlap only slightly, and that functional can close a real gap."]}, "run_times": {"this_property": ["r²SCAN single point with electric field gradients, 2 runs (6 atoms, 800 eV cutoff): 5 s (15×15×15 k-mesh) and 8 s (19×19×19 k-mesh) on 4 vCPUs (AMD EPYC).", "r²SCAN single point (6 atoms, 12×12×12 k-mesh): 2 s on 4 vCPUs (AMD EPYC).", "Together these used 60 vCPU-seconds."]}}